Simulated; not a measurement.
{"material": "amorphous SiO₂/largely crystalline HfO₂ with an oxide layer of 50% Sr and 50% Zr", "family": "dipole layers between amorphous silica and largely crystalline hafnia", "design": {"dopant": "Zr", "codopant": "Sr", "share": 50}, "added_cations_1e14_per_cm2": {"Sr": 3.63, "Zr": 3.63}, "method": "Learned potentials made this structure. NEP89 quenched the two films, and PET-MAD relaxed them, and then, with every mass set to 25 u, melted the middle of the stack at 5000 K, held it at 3200 K for 4.5 ps, cooled it to 1400 K in 9 ps and then to 100 K, and relaxed it. r²SCAN at 500 eV (PAW, Γ point, dipole correction) then relaxed it for up to 12 steps, towards 0.12 eV/Å. Atoms tagged 0 stayed where the potentials put them, and those tagged 2 moved as one body. The undoped stacks' and crystalline oxides' values were calculated beforehand in the DFT code, with the same PAW files. A threshold shift is the vacuum step of a blank, which is the same stack with a layer of HfO₂, less this stack's.", "check_against_measurements": "This method missed its check: for six elements, differences between mean shifts were 0.32 V off, where 0.25 was allowed and predicting no change gives 0.44. That supports a large change's direction, and not its size. The other quantities are unchecked. Measured with Sr alone, in other stacks: the most negative of five caps of unknown dose (Kirsch et al., Applied Physics Letters, 2008), whose shifts were 0.25 to 0.6 V in size (Sivasubramani et al., VLSI Symposium 2007). No measured shift was compared for Zr.", "limits": "There is no silicon channel, gate metal or fixed charge, and the layer was put at the interface by hand. The potentials have no explicit long-range electrostatics. PET-MAD's energies favour large dipoles more than r²SCAN's do, so it probably exaggerates differences between layers. The slab's free faces can set its gap. The melt's height is fixed by an assumed volume for each oxide, which the added thickness mostly repeats.", "note": "This is one small glass. Its step scatters from glass to glass by 0.6 to 1.2 V, depending on the layer, so only the mean of many is a prediction. A state's shares are as the DFT code divides it among the atoms, and another division would give other shares.", "zero_of_the_shifts": "The blank only adds HfO₂ to HfO₂, which should shift nothing, yet its vacuum step lies 0.26 ± 0.05 V from that of the stack with no layer, for an unknown cause. So the zero of these shifts is unsure by about that much, and those from the blank were mostly more negative than the measured ones.", "threshold_shift_of_all_cells_V": {"mean": -0.602, "standard_error": 0.078, "cells": 128, "mean_from_the_stack_with_no_layer": -0.338}, "r2SCAN": {"vacuum_step_hafnia_less_silica_eV": -1.491, "slab_gap_eV": 3.596, "highest_filled_state_shares": {"O": 0.94, "Si": 0.04, "Hf": 0.0, "Zr": 0.0, "Sr": 0.02}, "lowest_empty_state_shares": {"O": 0.39, "Si": 0.0, "Hf": 0.51, "Zr": 0.1, "Sr": 0.0}, "threshold_shift_V": -0.054, "largest_force_left_eV_per_angstrom": 0.11, "dopants": {"Sr": {"effective_coordination_number": 5.5, "oxygen_bond_angstrom": 2.557, "share_of_its_oxygens_on_Si": 0.65, "share_of_its_oxygens_on_Hf": 0.52}, "Zr": {"effective_coordination_number": 5.33, "oxygen_bond_angstrom": 2.094, "share_of_its_oxygens_on_Si": 0.19, "share_of_its_oxygens_on_Hf": 0.81}}, "Si_O_Si_bridges": 40, "oxygens_on_one_Si": 16, "O_O_bonds": 0}, "structure_from_the_learned_potentials": {"cell_angstrom": [10.5, 10.5, 29.0], "elements": "O Si Si Si O O O Si O O O O O O O Si O O Si Si O O Si O O Si O O Si O Si O Si O Si O O O Si O O O O O Si Si O O O Si O O O O Si O O Si O O O O O Si O Si O Si Si Si O O O O O Hf O Hf O O Hf Hf Hf Hf Hf O O O Hf O O O O Hf O Hf O O O O O O O O O O O O O Hf O Hf Hf O Hf Hf O O O O Hf Hf O O O Hf O O Hf O Hf Hf Hf O O O Hf O O O O Hf O O Zr O O O Sr O Zr Zr O Sr O O O Sr Sr O O O Zr O", "tags": "11101010011010101100010010001110100001111110111101101010100001010011101011112111111121212122222122121222122212212221111121112221112222112212212111111111111111111111", "positions_angstrom": [[0.911, 9.411, 13.458], [6.476, 9.824, 10.179], [2.272, 9.11, 12.651], [6.634, 8.382, 7.363], [5.265, 0.51, 12.88], [3.826, 2.789, 8.678], [7.101, 0.827, 10.065], [9.465, 2.589, 8.131], [0.504, 2.255, 7.667], [8.518, 5.875, 9.934], [2.851, 0.16, 12.369], [0.215, 10.23, 7.625], [7.255, 9.154, 11.446], [9.564, 5.928, 5.944], [4.882, 9.975, 10.542], [0.152, 10.073, 5.989], [2.051, 3.766, 10.435], [6.737, 4.419, 11.289], [8.408, 1.641, 5.694], [4.251, 2.934, 7.139], [5.741, 6.997, 7.365], [2.364, 8.158, 11.431], [5.97, 5.375, 7.286], [7.142, 5.053, 6.222], [6.055, 6.807, 10.381], [5.689, 0.572, 5.956], [8.088, 7.968, 6.82], [10.138, 7.206, 8.254], [8.422, 1.431, 10.778], [2.645, 3.17, 17.648], [6.922, 5.532, 10.105], [8.391, 1.663, 7.329], [2.86, 2.469, 9.928], [6.766, 9.087, 8.805], [2.854, 0.858, 6.002], [1.548, 0.157, 5.33], [4.211, 0.313, 5.286], [1.704, 1.283, 9.748], [9.854, 4.741, 13.618], [0.008, 4.128, 14.963], [2.618, 0.913, 15.265], [9.725, 8.638, 18.154], [0.164, 3.965, 12.352], [4.683, 4.481, 6.839], [8.544, 8.838, 16.971], [2.714, 5.402, 14.071], [0.567, 5.889, 10.449], [9.285, 2.295, 9.718], [3.076, 2.492, 6.077], [7.155, 3.635, 12.646], [10.124, 6.316, 13.432], [6.43, 4.784, 8.722], [9.655, 8.132, 10.711], [9.149, 4.119, 7.735], [9.842, 6.774, 9.818], [2.651, 0.53, 7.612], [6.001, 3.246, 13.635], [9.586, 7.378, 6.721], [9.504, 0.503, 5.296], [8.792, 3.213, 5.296], [6.974, 1.133, 5.106], [3.938, 1.997, 11.038], [6.045, 9.573, 6.451], [4.271, 0.547, 11.614], [5.433, 1.809, 6.993], [8.686, 4.574, 6.241], [9.317, 0.197, 11.416], [8.884, 9.104, 11.732], [1.231, 4.772, 11.396], [1.196, 0.878, 8.246], [7.976, 2.265, 12.091], [10.424, 8.464, 5.823], [4.929, 2.045, 20.269], [8.14, 2.596, 20.169], [1.11, 7.681, 20.17], [4.154, 0.014, 14.51], [10.19, 1.193, 22.079], [3.461, 9.279, 19.48], [7.075, 8.57, 17.708], [3.518, 7.944, 18.06], [1.287, 4.29, 16.591], [7.269, 4.377, 19.081], [5.738, 10.263, 17.189], [6.707, 1.073, 19.868], [6.69, 4.972, 23.468], [1.655, 8.768, 16.101], [4.941, 8.924, 23.832], [4.851, 7.662, 20.241], [4.941, 7.556, 22.362], [9.304, 4.946, 19.483], [3.186, 3.722, 21.882], [6.69, 6.44, 22.073], [10.193, 3.721, 21.885], [10.189, 4.97, 23.471], [3.188, 1.192, 22.077], [10.12, 9.751, 19.845], [4.937, 3.675, 23.832], [1.442, 8.921, 23.834], [5.538, 0.988, 15.61], [10.189, 6.44, 22.077], [4.898, 9.003, 15.762], [1.442, 3.674, 23.844], [1.439, 0.863, 23.894], [8.44, 0.867, 23.893], [2.965, 5.233, 19.556], [8.436, 6.119, 23.891], [6.697, 3.719, 21.885], [4.941, 0.865, 23.886], [6.617, 6.297, 18.985], [4.94, 2.306, 22.361], [6.697, 8.969, 21.879], [4.477, 6.134, 18.724], [1.439, 7.555, 22.359], [1.439, 6.117, 23.892], [8.44, 7.558, 22.36], [10.312, 6.674, 19.106], [5.522, 9.914, 19.39], [8.68, 7.576, 20.25], [1.607, 10.065, 19.129], [8.746, 2.039, 14.928], [10.19, 10.218, 23.465], [3.365, 3.327, 19.504], [9.905, 1.053, 19.006], [8.154, 10.273, 16.338], [3.192, 6.441, 22.077], [6.692, 10.221, 23.464], [10.192, 8.97, 21.878], [1.542, 2.534, 20.239], [6.837, 8.247, 19.744], [6.873, 1.309, 17.943], [1.439, 2.308, 22.368], [8.442, 2.31, 22.366], [3.189, 10.217, 23.464], [8.445, 3.675, 23.843], [9.084, 7.811, 15.877], [3.399, 8.689, 13.818], [3.189, 4.97, 23.469], [6.693, 1.192, 22.074], [3.788, 0.086, 17.814], [4.942, 6.117, 23.894], [8.443, 8.924, 23.835], [0.015, 7.901, 14.5], [3.189, 8.969, 21.877], [10.376, 3.23, 17.6], [8.827, 1.87, 16.786], [8.981, 8.851, 13.313], [5.222, 4.151, 18.786], [2.364, 5.325, 12.462], [5.125, 3.68, 15.801], [0.161, 0.891, 16.336], [1.773, 0.058, 16.976], [3.412, 7.536, 15.842], [7.686, 3.692, 17.363], [7.455, 0.426, 13.916], [1.751, 6.5, 14.884], [4.142, 6.133, 14.209], [0.803, 5.922, 17.586], [4.368, 6.968, 11.859], [0.588, 1.614, 13.984], [2.649, 4.032, 14.921], [8.29, 4.502, 13.427], [4.162, 5.892, 16.779], [10.207, 2.967, 19.585], [8.069, 10.06, 20.011]]}, "structure_after_r2SCAN": {"cell_angstrom": [10.5, 10.5, 29.0], "elements": "O Si Si Si O O O Si O O O O O O O Si O O Si Si O O Si O O Si O O Si O Si O Si O Si O O O Si O O O O O Si Si O O O Si O O O O Si O O Si O O O O O Si O Si O Si Si Si O O O O O Hf O Hf O O Hf Hf Hf Hf Hf O O O Hf O O O O Hf O Hf O O O O O O O O O O O O O Hf O Hf Hf O Hf Hf O O O O Hf Hf O O O Hf O O Hf O Hf Hf Hf O O O Hf O O O O Hf O O Zr O O O Sr O Zr Zr O Sr O O O Sr Sr O O O Zr O", "tags": "11101010011010101100010010001110100001111110111101101010100001010011101011112111111121212122222122121222122212212221111121112221112222112212212111111111111111111111", "positions_angstrom": [[0.903, 9.426, 13.399], [6.471, 9.849, 10.16], [2.257, 9.134, 12.585], [6.634, 8.382, 7.363], [5.286, 0.524, 12.83], [3.826, 2.789, 8.678], [7.104, 0.85, 10.051], [9.465, 2.589, 8.131], [0.504, 2.255, 7.667], [8.504, 5.89, 9.937], [2.873, 0.179, 12.347], [0.215, 10.23, 7.625], [7.237, 9.174, 11.433], [9.564, 5.928, 5.944], [4.872, 10.026, 10.486], [0.152, 10.073, 5.989], [2.018, 3.781, 10.383], [6.705, 4.429, 11.271], [8.408, 1.641, 5.694], [4.251, 2.934, 7.139], [5.741, 6.997, 7.365], [2.354, 8.215, 11.343], [5.97, 5.375, 7.286], [7.142, 5.053, 6.222], [6.044, 6.825, 10.36], [5.689, 0.572, 5.956], [8.088, 7.968, 6.82], [10.138, 7.206, 8.254], [8.422, 1.452, 10.773], [2.666, 3.224, 17.588], [6.91, 5.546, 10.098], [8.391, 1.663, 7.329], [2.846, 2.485, 9.914], [6.766, 9.087, 8.805], [2.854, 0.858, 6.002], [1.548, 0.157, 5.33], [4.211, 0.313, 5.286], [1.711, 1.278, 9.748], [9.85, 4.781, 13.566], [-0.008, 4.179, 14.918], [2.614, 0.861, 15.216], [9.719, 8.679, 18.087], [0.163, 3.982, 12.321], [4.683, 4.481, 6.839], [8.545, 8.85, 16.893], [2.719, 5.378, 14.01], [0.552, 5.921, 10.437], [9.305, 2.299, 9.718], [3.076, 2.492, 6.077], [7.157, 3.662, 12.623], [10.141, 6.351, 13.361], [6.43, 4.784, 8.722], [9.636, 8.158, 10.691], [9.149, 4.119, 7.735], [9.823, 6.793, 9.81], [2.651, 0.53, 7.612], [6.028, 3.253, 13.63], [9.586, 7.378, 6.721], [9.504, 0.503, 5.296], [8.792, 3.213, 5.296], [6.974, 1.133, 5.106], [3.922, 2.045, 11.043], [6.045, 9.573, 6.451], [4.281, 0.585, 11.578], [5.433, 1.809, 6.993], [8.686, 4.574, 6.241], [9.295, 0.211, 11.42], [8.863, 9.118, 11.721], [1.22, 4.788, 11.357], [1.196, 0.878, 8.246], [7.993, 2.305, 12.072], [10.424, 8.464, 5.823], [4.928, 2.061, 20.207], [8.136, 2.619, 20.098], [1.115, 7.671, 20.112], [4.15, 0.002, 14.438], [10.192, 1.209, 22.012], [3.451, 9.268, 19.42], [7.083, 8.602, 17.642], [3.563, 7.967, 17.974], [1.302, 4.322, 16.518], [7.286, 4.406, 19.004], [5.697, 10.266, 17.13], [6.7, 1.095, 19.793], [6.692, 4.988, 23.401], [1.623, 8.719, 16.036], [4.944, 8.94, 23.765], [4.85, 7.669, 20.175], [4.944, 7.572, 22.295], [9.314, 4.971, 19.395], [3.188, 3.737, 21.815], [6.692, 6.455, 22.006], [10.196, 3.737, 21.818], [10.192, 4.986, 23.404], [3.19, 1.208, 22.01], [10.092, 9.775, 19.789], [4.939, 3.69, 23.766], [1.445, 8.936, 23.767], [5.518, 0.98, 15.555], [10.191, 6.456, 22.011], [4.89, 9.001, 15.692], [1.444, 3.69, 23.778], [1.441, 0.879, 23.828], [8.442, 0.883, 23.826], [3.013, 5.263, 19.523], [8.438, 6.134, 23.824], [6.699, 3.735, 21.818], [4.943, 0.881, 23.82], [6.631, 6.324, 18.894], [4.943, 2.322, 22.294], [6.7, 8.985, 21.812], [4.493, 6.144, 18.637], [1.442, 7.571, 22.292], [1.441, 6.133, 23.825], [8.443, 7.573, 22.293], [10.318, 6.71, 19.022], [5.515, 9.934, 19.331], [8.683, 7.608, 20.182], [1.596, 10.04, 19.058], [8.766, 2.083, 14.897], [10.192, 10.233, 23.398], [3.381, 3.359, 19.443], [9.914, 1.077, 18.958], [8.188, 10.281, 16.251], [3.194, 6.457, 22.01], [6.694, 10.236, 23.397], [10.194, 8.986, 21.811], [1.547, 2.582, 20.169], [6.835, 8.263, 19.672], [6.877, 1.297, 17.869], [1.441, 2.324, 22.301], [8.444, 2.326, 22.299], [3.191, 10.233, 23.397], [8.447, 3.691, 23.776], [9.086, 7.778, 15.834], [3.377, 8.673, 13.748], [3.191, 4.985, 23.402], [6.696, 1.207, 22.007], [3.765, 0.102, 17.768], [4.944, 6.133, 23.828], [8.446, 8.94, 23.768], [0.022, 7.915, 14.458], [3.191, 8.985, 21.81], [10.399, 3.243, 17.521], [8.836, 1.886, 16.747], [8.966, 8.862, 13.302], [5.244, 4.16, 18.712], [2.366, 5.342, 12.403], [5.111, 3.646, 15.782], [0.166, 0.887, 16.289], [1.755, 0.01, 16.915], [3.408, 7.524, 15.766], [7.704, 3.702, 17.306], [7.464, 0.469, 13.878], [1.749, 6.455, 14.846], [4.138, 6.125, 14.151], [0.844, 5.934, 17.546], [4.345, 7.0, 11.823], [0.604, 1.658, 13.96], [2.638, 3.985, 14.819], [8.284, 4.571, 13.367], [4.101, 5.861, 16.712], [10.218, 2.996, 19.504], [8.06, 10.08, 19.937]]}, "run_times": ["melt and quench of 2 cells with the learned potential PET-MAD, 64 runs (164 atoms): 3,184 to 4,962 s each on 4 vCPUs (AMD EPYC, Intel Xeon).", "r²SCAN relaxation, 128 runs (164 atoms): 120 to 1,260 s each on 16 vCPUs (AMD EPYC, Intel Xeon).", "HSE06 single point, 4 runs (164 atoms): 461 to 1,024 s each on 16 vCPUs (AMD EPYC, Intel Xeon)."]}